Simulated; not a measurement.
{"formula": "Rb3Sc3HfS8", "space_group": "R-3m", "property": "spin–orbit splittings at the band edges", "method": {"name": "r²SCAN with spin–orbit coupling", "program": "dft", "known_error": "In our tests on 11 semiconductors with no atom heavier than tellurium, r²SCAN's split-off energies were typically 5% under the measured ones (in Carrier and Wei, arXiv:cond-mat/0403409), while its gaps are usually too narrow, and its spin splittings have had only one test against measurement (Sakano et al., arXiv:1205.3005)."}, "notes": ["The bands, and so the gap, were made self-consistent with spin–orbit coupling, with no atom moved.", "The crystal has an inversion, which with time reversal keeps every level twofold, so no band's spins are split.", "The remaining notes are on the crystal's structure and ground state.", "The gap in r²SCAN+rVV10 is typically 20 to 30% too narrow, by our tests."], "structure": {"cell": {"a": 7.517, "c": 23.106}, "sites": [["Rb", "9d", 0.5, 0, 0.5], ["Sc", "9e", 0.5, 0, 0], ["Hf", "3a", 0, 0, 0], ["S", "6c", 0, 0, 0.2725], ["S", "18h", 0.1646, 0.8354, 0.061]], "relaxed_in": "r²SCAN+rVV10", "starting_structure": "a calculated one from the Alexandria database"}, "values": {"r²SCAN_gap_without_the_coupling_eV": 1.89, "r²SCAN_gap_with_the_coupling_eV": 1.84, "valence_top_at": "Γ", "conduction_bottom_at": "Γ", "valence_spin_splitting_meV": 0, "valence_spin_splitting_coefficient_α_eV_Å": 0, "conduction_spin_splitting_meV": 0, "conduction_spin_splitting_coefficient_α_eV_Å": 0}, "ground_state": {"method": "r²SCAN+rVV10", "program": "dft", "energy_above_hull_meV_per_atom": 2, "magnetic_order": "none"}, "notes_on_the_results": {"notes": ["Without the coupling, the conduction edge at Γ has three levels within 207 meV. With it, the second pair of levels there lies 209 meV higher than the first, and the third 221 meV higher. The closest fit to one threefold level has a split-off energy of 21 meV. That doesn't count as a value, since the fit misses one of the levels by 4.8 meV.", "Without the coupling, the valence edge isn't a threefold level that lies clear of the other bands, so it gets no split-off energy."]}, "run_times": {"this_property": ["r²SCAN single point, 2 runs (15 atoms): 6 s (25 k-points) and 17 s (100 k-points) on 4 vCPUs.", "r²SCAN single point with band energies (15 atoms, 25 k-points, bands at 39 k-points): 6 s on 16 vCPUs (AMD EPYC).", "r²SCAN single point with band energies (15 atoms, 25 k-points, bands at 3 k-points): 15 s on 4 vCPUs (Intel Xeon).", "r²SCAN+SOC single point with band energies (15 atoms, 25 k-points, with a search for the band edges over many further k-points): 14 s on 16 vCPUs (AMD EPYC).", "Together these used 7.9 vCPU-minutes."]}}